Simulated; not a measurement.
{"formula": "K4PbU3O12", "space_group": "Im-3m", "property": "elastic stiffness", "method": {"name": "r²SCAN, from the stresses under strains of about 1% with the atoms relaxed, at 0 K", "program": "dft", "known_error": "In our tests of r²SCAN on semiconductors and insulators without moments, the bulk modulus was typically 6% from the measured one (167 crystals), and the shear modulus 4%, mostly too high (57)."}, "notes": ["The constants are the independent ones, in Voigt's notation.", "The first three moduli are a polycrystal's, as Hill's means of Reuss's and Voigt's bounds, and they give the sound speeds and the Debye temperature. The hydrostatic bulk modulus is a single crystal's, in the limit of zero pressure. The minimum conductivity is Cahill's estimate of what vibrations alone would carry in the same solid fully disordered, at high temperature, and isn't the crystal's.", "An elastically stable crystal can still have unstable vibrations.", "The values leave out spin–orbit coupling.", "The remaining notes are on the crystal's structure and ground state.", "Where empty 5f levels set the gap, that in r²SCAN can be far narrower than a hybrid functional's, and we haven't tested it against measurement.", "With spin–orbit coupling a gap in r²SCAN is usually too narrow, so it needn't be nearer the real one than the gap without."], "caution": "Some of these results are doubtful; see the notes after them.", "values": {"bulk_modulus_GPa": 105, "shear_modulus_GPa": 44.2, "young_modulus_GPa": 116, "poisson_ratio": 0.31, "elastically_stable": true, "elastic_constants_GPa": {"C11": 222, "C12": 45.8, "C44": 26.7}, "density_g_per_cm3": 6.36, "hydrostatic_bulk_modulus_GPa": 105, "bulk_modulus_bounds_GPa": [105, 105], "shear_modulus_bounds_GPa": [37.0, 51.3], "universal_anisotropy_index": 1.9, "bulk_over_shear_modulus": 2.37, "young_moduli_along_x_y_z_GPa": [206, 206, 206], "linear_compressibilities_along_x_y_z_per_TPa": [3.19, 3.19, 3.19], "longitudinal_sound_speed_km_per_s": 5.07, "transverse_sound_speed_km_per_s": 2.64, "mean_sound_speed_km_per_s": 2.95, "debye_temperature_K": 344, "minimum_lattice_thermal_conductivity_W_per_m_K": 0.88}, "structure": {"cell": {"a": 8.721}, "sites": [["K", "8c", 0.25, 0.25, 0.25], ["Pb", "2a", 0, 0, 0], ["U", "6b", 0, 0.5, 0.5], ["O", "12d", 0.25, 0, 0.5], ["O", "12e", 0.279, 0, 0]], "relaxed_in": "r²SCAN", "starting_structure": "a calculated one from the Alexandria database"}, "ground_state": {"method": "r²SCAN", "program": "dft", "energy_above_hull_meV_per_atom": 3, "magnetic_order": "none"}, "notes_on_the_results": {"notes": ["The crystal is so anisotropic that its polycrystal's shear modulus, and what follows from that, is only a rough guide."]}, "run_times": {"this_property": ["r²SCAN relaxation in a fixed cell for the elastic constants, 2 runs (20 atoms, 4×4×4 k-mesh, 4 steps): 15 to 19 s each on 16 vCPUs (Intel Xeon).", "r²SCAN relaxation in a fixed cell for the elastic constants (20 atoms, 4×4×4 k-mesh, 2 steps): 10 s on 4 vCPUs (AMD EPYC).", "Together these used 9.7 vCPU-minutes."]}}